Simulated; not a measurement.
{"formula": "SiC", "crystal": "4H-SiC", "space_group": "P6_3mc", "property": "how much a point defect lowers the lattice thermal conductivity", "of": {"defect": "Zn on Si's site", "site": "2b (0.3333, 0.6667, 0.25)", "charge": -1, "unpaired_electrons": 1, "guest's_distance_from_that_site_in_r²SCAN_Å": 0.07, "masses_amu": {"Zn": 65.4, "Si": 28.1}, "1e20_per_cm3_as_percent_of_the_atoms": 0.1}, "series": ["Defects on Si's site in 4H-SiC, at a charge of −1, as scatterers of heat", "Zn on Si's site in 4H-SiC, at each charge, as a scatterer of heat", "Zn on Si's site in different crystals, at a charge of −1, as a scatterer of heat"], "method": {"programs": "VASP 6.6.1 for the forces, phono3py 4.13 for three-phonon scattering and the Boltzmann equation, FourPhonon 1.3 for four-phonon scattering, and our own scripts for the sum over the three lowest branches, isotope scattering (by Tamura's formula), relaxations, force constants and T-matrix", "steps": ["The defect's spin and starting structure were taken from a separate search of ours in VASP, among several structures.", "It was relaxed in r²SCAN in supercells of 72 and 256 sites, and from r²SCAN's structure in HSE06 and in PBEsol in 72, each at that method's own lattice constants, in a uniform background charge, with its spin held. Since one k-point can distort a defect in the small supercell, r²SCAN relaxed it there with 3 symmetric ones, and the force that one alone then leaves was taken out of the other two methods' relaxations. Its distances and stretching constants are given for the large supercell in r²SCAN, and for the small one in the other two. ", "In each of those, force constants were calculated for the guest and its first neighbours, and for any far-moved or spin-bearing atoms and their neighbours, by moves of ±0.02 Å, with symmetry used for equivalent atoms. In r²SCAN's small supercell that was done for the nearest 17 atoms, out to about the second neighbours, and every method takes the outer ones' part from there. HSE06 and PBEsol take the change from the small supercell to the large one from r²SCAN. Further out, to about 8 Å, the change in the force constants comes from the defect's strain and the pure crystal's third-order constants.", "Each phonon's rate of scattering is the T-matrix's, which holds to all orders for one defect in an endless crystal (after Mingo and others, 2010). It's averaged over the defect's orientations, multiplied by the concentration, and added to the phonon's other rates. A rate that is given for a frequency is a weighted mean over the phonons within about 12% of it, each scaled to it as the fourth power (or within about 20% and as the square, for the pure crystal's). So near a sharp resonance it can be far from the rate at that very frequency. Mass and bonds interfere, so their separate parts don't add up to the whole. A resonance here is a frequency at which one scattering channel's phase shift rises through an odd multiple of π/2, where that channel scatters as strongly as it can. It may be sharp or very broad, and is counted only if the shift goes on by at least 0.1π before it falls back. The shifts are found with the crystal's spectrum smoothed over about 0.2% of its highest frequency, so a resonance that needs a sharper feature of that spectrum, such as a flat band's edge, isn't counted. In 200 tests on coarser grids of frequencies and wavevectors, 96% gave the same result within 3%. In the others the lowest resonance moved by up to 60%, or was found on only one grid.", "The pure crystal was relaxed in each method, at 0 K and with no thermal expansion. HSE06's was relaxed in r²SCAN with the hybrid's change in the forces and stress added, as found in a supercell of 72 atoms.", "Its harmonic force constants come from moving each atom by ±0.02 Å, in r²SCAN in a supercell of 256 atoms. HSE06's and PBEsol's are those, plus the method's own difference from r²SCAN in 72 atoms. Each supercell has one k-point, away from Γ, and a cutoff of 420 eV. The dipoles' long-range part has VASP's Born charges in PBEsol, and the electronic permittivity in r²SCAN from our DFT code. It's multiplied by 1.02 in HSE06 and 0.92 in PBEsol, as fitted to their distant force constants.", "Its third- and fourth-order constants were fitted to the forces in small, randomly shaken supercells, in r²SCAN and in PBEsol. HSE06 has no fit of its own. It takes r²SCAN's, with the third order multiplied by 1.03, the ratio of the two methods' cubic forces in one shaken supercell.", "The conductivity is the lattice's alone, with three-phonon, four-phonon and natural isotope scattering, and is a mean over directions unless one is named. Relaxation times were summed over a mesh of 3,703 wavevectors, except in the three lowest branches, which our own script summed over 6,000 distinct ones that crowd towards Γ. There the three- and four-phonon rates are interpolated, with the three-phonon ones near Γ calculated on meshes two and four times as fine. For longer waves than were calculated, both are taken to fall as the square of the frequency. What the full solution of the Boltzmann equation adds to the relaxation times' result was taken from a mesh of 1,125 wavevectors, and the tunnelling between branches was added."], "known_error": "This method missed our pass mark against measurements at 300 K. For 11 impurities that give few free carriers, r²SCAN's added thermal resistivity is typically off by a factor of 1.6, either way, where the mark was 1.5. The worst three are off by 2.5 to 3, and the conductivity itself typically by 22%. Of 21 pairs of their samples that differ clearly, 15 are in the right order. A twelfth impurity gave no result. It's much worse for dopants that give free carriers. For five in Si, 3C-SiC and GaN, the measured added resistivity is typically four times r²SCAN's, and can be far more, probably because the carriers' own scattering is left out. So these values aren't those of a crystal with that many free carriers. The change in the force constants is cut off beyond the nearest atoms, in every method alike. Against r²SCAN's own forces for a frozen sound wave, on ten dopants, that put the bonds' part of the scattering off by about 10% in the middle of the acoustic band, and by a typical factor of 1.5 (2.7 at worst) at the lowest frequencies tested, either way. Against published calculations of 12 defects, r²SCAN's added resistivity is within 40% for nine. For three shallow dopants it's about two to four times smaller than theirs, which we haven't explained."}, "results": {"r²SCAN": {"mean_conductivity_at_300_K_without_free_carriers_W_per_m_K": {"pure": 412, "1e17 per cm³": 410, "1e18 per cm³": 392, "1e19 per cm³": 313, "1e20 per cm³": 169, "1e21 per cm³": 63.0}, "defects_per_cm3_that_lower_it_by": {"a tenth": 2.4e+18, "half": 5.6e+19}, "with_1e20_defects_per_cm3": {"fall_at_300_K_percent": 59, "added_thermal_resistivity_at_300_K_m_K_per_kW": 3.5, "conductivity_at_300_K_with_part_of_the_scattering_W_per_m_K": {"the change of mass alone": 235, "the change of the bonds alone": 224}, "other_conductivities_W_per_m_K": {"across c, at 300 K": {"pure": 438, "with_defects": 171}, "along c, at 300 K": {"pure": 360, "with_defects": 165}, "at 200 K": {"pure": 898, "with_defects": 282}, "at 400 K": {"pure": 260, "with_defects": 125}, "at 600 K": {"pure": 150, "with_defects": 86.0}, "with boundaries that limit free paths to 20 nm, at 300 K": {"pure": 32.1, "with_defects": 24.1}, "with boundaries that limit free paths to 100 nm, at 300 K": {"pure": 93.8, "with_defects": 49.1}, "with boundaries that limit free paths to 1000 nm, at 300 K": {"pure": 233, "with_defects": 83.7}}, "below_which_half_of_the_heat_is_carried_by_relaxation_times_at_300_K": {"frequency_THz": {"pure": 5.1}, "free_path_nm": {"pure": 700}}, "mean_scattering_rates_of_phonons_at_300_K_per_ns": {"2 THz": {"by_their_mass_alone": 0.14}, "3 THz": {"by_their_mass_alone": 0.85, "in_the_pure_crystal": 6.6}, "4 THz": {"by_their_mass_alone": 3.6, "in_the_pure_crystal": 6.6}, "6 THz": {"by_their_mass_alone": 56, "in_the_pure_crystal": 22}, "8 THz": {"by_their_mass_alone": 130, "in_the_pure_crystal": 30}, "12 THz": {"by_their_mass_alone": 53}}}, "lowest_resonance": {"frequency_THz": 4.9}, "the_guest's_neighbours": [{"to": "2 C", "distance_Å": 2.01, "stretching_constant_eV_per_Å2": 6.5}, {"to": "1 C", "distance_Å": 2.0, "stretching_constant_eV_per_Å2": 7.4}, {"to": "1 C", "distance_Å": 2.13, "stretching_constant_eV_per_Å2": 2.0}], "Si's_neighbours_in_the_pure_crystal": [{"to": "4 C", "distance_Å": 1.89, "stretching_constant_eV_per_Å2": 10.0}], "principal_stiffnesses_against_moving_that_atom_alone_eV_per_Å2": {"Zn": [8.4, 13.5, 14.3], "Si in the pure crystal": [25.7, 26.5, 26.5]}}, "HSE06": {"mean_conductivity_at_300_K_without_free_carriers_W_per_m_K": {"pure": 454, "1e17 per cm³": 450, "1e18 per cm³": 426, "1e19 per cm³": 333, "1e20 per cm³": 175, "1e21 per cm³": 63.8}, "defects_per_cm3_that_lower_it_by": {"a tenth": 1.9e+18, "half": 4.7e+19}, "with_1e20_defects_per_cm3": {"fall_at_300_K_percent": 61, "added_thermal_resistivity_at_300_K_m_K_per_kW": 3.5, "conductivity_at_300_K_with_part_of_the_scattering_W_per_m_K": {"the change of mass alone": 251, "the change of the bonds alone": 231}, "other_conductivities_W_per_m_K": {"across c, at 300 K": {"pure": 482, "with_defects": 177}, "along c, at 300 K": {"pure": 396, "with_defects": 171}, "at 200 K": {"pure": 973, "with_defects": 286}, "at 400 K": {"pure": 287, "with_defects": 130}, "at 600 K": {"pure": 165, "with_defects": 90.5}, "with boundaries that limit free paths to 20 nm, at 300 K": {"pure": 33.0, "with_defects": 24.7}, "with boundaries that limit free paths to 100 nm, at 300 K": {"pure": 98.2, "with_defects": 50.4}, "with boundaries that limit free paths to 1000 nm, at 300 K": {"pure": 251, "with_defects": 85.5}}, "below_which_half_of_the_heat_is_carried_by_relaxation_times_at_300_K": {"frequency_THz": {"pure": 5.1}, "free_path_nm": {"pure": 820}}, "mean_scattering_rates_of_phonons_at_300_K_per_ns": {"2 THz": {"by_their_mass_alone": 0.14, "in_the_pure_crystal": 1.8}, "3 THz": {"by_their_mass_alone": 0.85, "in_the_pure_crystal": 6.0}, "4 THz": {"by_their_mass_alone": 3.6, "in_the_pure_crystal": 5.9}, "6 THz": {"by_their_mass_alone": 56, "in_the_pure_crystal": 20}, "8 THz": {"by_their_mass_alone": 120, "in_the_pure_crystal": 30}, "12 THz": {"by_their_mass_alone": 53, "in_the_pure_crystal": 91}}}, "lowest_resonance": {"frequency_THz": 4.8}, "the_guest's_neighbours": [{"to": "1 C", "distance_Å": 2.0}, {"to": "2 C", "distance_Å": 2.04}, {"to": "1 C", "distance_Å": 2.06}], "Si's_neighbours_in_the_pure_crystal": [{"to": "4 C", "distance_Å": 1.88, "stretching_constant_eV_per_Å2": 10.5}], "principal_stiffnesses_against_moving_that_atom_alone_eV_per_Å2": {"Zn": [8.1, 13.7, 14.4], "Si in the pure crystal": [26.4, 27.1, 27.1]}}, "PBEsol": {"mean_conductivity_at_300_K_without_free_carriers_W_per_m_K": {"pure": 415, "1e17 per cm³": 411, "1e18 per cm³": 389, "1e19 per cm³": 302, "1e20 per cm³": 160, "1e21 per cm³": 58.7}, "defects_per_cm3_that_lower_it_by": {"a tenth": 1.8e+18, "half": 4.7e+19}, "with_1e20_defects_per_cm3": {"fall_at_300_K_percent": 61, "added_thermal_resistivity_at_300_K_m_K_per_kW": 3.8, "conductivity_at_300_K_with_part_of_the_scattering_W_per_m_K": {"the change of mass alone": 231, "the change of the bonds alone": 213}, "other_conductivities_W_per_m_K": {"across c, at 300 K": {"pure": 440, "with_defects": 162}, "along c, at 300 K": {"pure": 363, "with_defects": 157}, "at 200 K": {"pure": 888, "with_defects": 260}, "at 400 K": {"pure": 262, "with_defects": 119}, "at 600 K": {"pure": 151, "with_defects": 82.2}, "with boundaries that limit free paths to 20 nm, at 300 K": {"pure": 31.6, "with_defects": 23.5}, "with boundaries that limit free paths to 100 nm, at 300 K": {"pure": 92.0, "with_defects": 47.3}, "with boundaries that limit free paths to 1000 nm, at 300 K": {"pure": 230, "with_defects": 79.9}}, "below_which_half_of_the_heat_is_carried_by_relaxation_times_at_300_K": {"frequency_THz": {"pure": 4.9}, "free_path_nm": {"pure": 850}}, "mean_scattering_rates_of_phonons_at_300_K_per_ns": {"2 THz": {"by_their_mass_alone": 0.16, "in_the_pure_crystal": 2.2}, "3 THz": {"by_their_mass_alone": 1.0, "in_the_pure_crystal": 6.0}, "4 THz": {"by_their_mass_alone": 4.5, "in_the_pure_crystal": 5.8}, "6 THz": {"by_their_mass_alone": 78, "in_the_pure_crystal": 23}, "8 THz": {"in_the_pure_crystal": 35}, "12 THz": {"by_their_mass_alone": 48}}}, "lowest_resonance": {"frequency_THz": 4.8}, "the_guest's_neighbours": [{"to": "1 C", "distance_Å": 1.99, "stretching_constant_eV_per_Å2": 7.4}, {"to": "1 C", "distance_Å": 2.01, "stretching_constant_eV_per_Å2": 5.4}, {"to": "2 C", "distance_Å": 2.04, "stretching_constant_eV_per_Å2": 4.1}], "Si's_neighbours_in_the_pure_crystal": [{"to": "4 C", "distance_Å": 1.89, "stretching_constant_eV_per_Å2": 10.1}], "principal_stiffnesses_against_moving_that_atom_alone_eV_per_Å2": {"Zn": [8.9, 12.6, 13.4], "Si in the pure crystal": [24.6, 25.3, 25.3]}}}, "structure": {"host": {"cell_in_Å": {"r²SCAN": {"a": 3.076, "c": 10.071}, "HSE06": {"a": 3.069, "c": 10.048}, "PBEsol": {"a": 3.079, "c": 10.08}}, "sites_in_r²SCAN": [["Si", "2a", 0.0, 0.0, 0.0], ["Si", "2b", 0.3333, 0.6667, 0.25], ["C", "2a", 0.0, 0.0, 0.1874], ["C", "2b", 0.3333, 0.6667, 0.4381]], "starting_structure": "a calculated one from the Alexandria database"}, "the_guest's_place_in_r²SCAN_as_fractions_of_the_cell": [0.31, 0.654, 0.253], "nearby_atoms_in_r²SCAN_in_Å_from_the_guest_with_x_along_a_and_y_in_the_plane_of_a_and_b": [["Zn", 0.0, 0.0, 0.0], ["C", 0.07, -1.87, -0.72], ["C", 0.06, 0.04, 2.0], ["C", -1.58, 1.0, -0.72], ["C", 1.73, 1.0, -0.73], ["Si", -3.01, 0.05, -0.04], ["Si", -1.46, -2.63, -0.04], ["Si", 0.06, -1.72, 2.5], ["Si", -1.46, 0.92, 2.5], ["Si", -1.5, 2.69, -0.04], ["Si", 1.58, -2.64, -0.04], ["Si", 0.05, -1.76, -2.54], ["Si", -1.5, 0.93, -2.54], ["Si", 1.58, 0.91, 2.5], ["Si", 3.13, 0.02, -0.02], ["Si", 1.58, 2.71, -0.02], ["Si", 1.59, 0.92, -2.57]]}, "notes": {"on all the methods": ["These values are for this defect alone, spread at random, with no clusters or precipitates. The higher concentrations may be far more than the crystal can dissolve.", "A charged defect comes with free carriers or with other defects that balance its charge, and their own scattering is left out, as is any heat that carriers conduct. For a shallow dopant, the free carriers can scatter more than the dopant does.", "The charge's pull on the ions is included only within the supercell. In 16 tests in r²SCAN, carrying it on to 11 Å by Coulomb's law typically raised the added resistivity by about 10% (from −4 to +21%), so it's probably a little low here, unless other charges screen that pull. The rates at the lowest frequencies typically rose by half, and at most nearly threefold, while some others fell. In 56 more tests it moved the lowest resonance by over 10% in about a tenth, and at most by a factor of two.", "Scattering by the defect's spin, or by its hopping between equivalent distortions, is left out.", "In r²SCAN the defect has less symmetry in the small supercell than in the large one. So where HSE06 and PBEsol split neighbours or stiffnesses that are alike in r²SCAN, that's probably their small supercell's doing.", "Spin–orbit coupling is left out.", "In r²SCAN, the added resistivity at 1e20 per cm³ changes by 3% without the finest mesh of wavevectors, by relaxation times, and by 2.4% if the second neighbours' own force constants come from the strain alone.", "The pure crystal's own force constants and scattering rates were calculated once beforehand, in 392 core-hours, which the runs below leave out.", "VASP prints its BRMIX warning once in a charged cell's first, rough run, since that starts from neutral atoms' density. That one is harmless."], "on PBEsol": ["Its highest filled level lies only 0.19 eV below the lowest empty one of that spin. The force constants are sensitive to that gap, and phonons may also scatter by exciting the electrons, which is left out."]}, "run_times": ["r²SCAN relaxation in VASP, 3 runs (72 to 256 atoms): 1,262 to 5,185 s each on 32 vCPUs (AMD EPYC).", "r²SCAN relaxation in VASP (72 atoms): 475 s on 16 vCPUs (AMD EPYC).", "r²SCAN force constants in VASP, 4 runs (72 atoms): 763 to 2,411 s each on 16 vCPUs (AMD EPYC).", "the change in the force constants, and the supercell's stability, 4 runs: 2 s each on 4 vCPUs (AMD EPYC, Intel Xeon).", "r²SCAN force constants in VASP, 6 runs (256 atoms): 2,918 to 3,974 s each on 32 vCPUs (AMD EPYC, Intel Xeon).", "the T-matrix, and the Boltzmann equation in phono3py, 3 runs: 249 to 345 s each on 16 vCPUs (AMD EPYC, Intel Xeon).", "the scattering's phase shifts, for any resonances, 3 runs: 72 to 77 s each on 16 vCPUs (AMD EPYC).", "HSE06 relaxation in VASP (72 atoms): 592 s on 16 vCPUs (Intel Xeon).", "HSE06 single point, with the orbitals' phases, in VASP (72 atoms): 366 s on 16 vCPUs (AMD EPYC).", "HSE06 force constants in VASP, 4 runs (72 atoms): 1,670 to 3,184 s each on 16 vCPUs (AMD EPYC, Intel Xeon).", "PBEsol relaxation in VASP (72 atoms): 116 s on 16 vCPUs (Intel Xeon).", "PBEsol force constants in VASP (72 atoms): 1,506 s on 16 vCPUs (AMD EPYC)."]}